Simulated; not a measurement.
{"formula": "AcCdSbO", "space_group": "P4/nmm", "property": "refractive index and optical absorption", "method": {"name": "r²SCAN by independent particles, moved to HSE06's gap, without excitons, local fields, phonons or spin–orbit coupling", "program": "dft", "known_error": "In our tests on 54 crystals with direct gaps over 1.2 eV, it missed the refractive index measured below the gap by 3% on average, while Abbe numbers were about a quarter too high, and absorption near the edge was often only half the measured."}, "notes": ["If p, d or f levels of Sb form a band edge, spin–orbit coupling mixes them, which can brighten a weak or forbidden transition, though not one that parity forbids, and can shrink the spread between polarisations.", "The onsets share the error of HSE06's gap. In our tests on 150 semiconductors to which it gave 1 to 4 eV, HSE06 missed the measured gap by 0.3 eV on average, and was up to about 1 eV too narrow in ionic ones.", "The remaining notes are on the crystal's structure and ground state.", "With spin–orbit coupling a gap in r²SCAN is usually too narrow, so it needn't be nearer the real one than the gap without."], "caution": "Some of these results are doubtful; see the notes after them.", "structure": {"origin_choice": 2, "cell": {"a": 4.443, "c": 9.967}, "sites": [["Ac", "2c", 0.25, 0.25, 0.3816], ["Cd", "2a", 0.75, 0.25, 0], ["Sb", "2c", 0.25, 0.25, 0.8108], ["O", "2b", 0.75, 0.25, 0.5]], "relaxed_in": "r²SCAN", "starting_structure": "a calculated one from the Alexandria database"}, "values": {"refractive_index_at_long_wavelengths": 3.11, "electronic_permittivity": 9.68, "refractive_index_at_589_nm": 3.7, "refractive_index_at_589_nm_by_polarisation": {"across c": 3.79, "along c": 3.52}, "birefringence_at_long_wavelengths": 0.062, "birefringence_at_589_nm": 0.273, "abbe_number": null, "onset_of_direct_absorption_at_1_per_μm_eV": 1.97, "onset_above_band_gap_eV": 0.75, "onset_of_direct_absorption_at_10_per_μm_eV": 2.6, "direct_absorption_at_589_nm_per_μm": 1.6, "efficiency_of_an_ideal_solar_cell_0.5_μm_thick_by_direct_absorption_percent": 12.6}, "ground_state": {"method": "r²SCAN", "program": "dft", "energy_above_hull_meV_per_atom": 0, "magnetic_order": "none"}, "notes_on_the_results": {"notes": ["Every transition is moved up by 0.29 eV, which makes the least direct gap 1.23 eV, as in HSE06. That is also its band gap.", "The transition across r²SCAN's least direct gap, at Γ, is forbidden or nearly so: its Kane energy 2|p|²/m is under 0.01 eV. The first transition at that point whose mean Kane energy is 1 eV or more lies 0.71 eV higher.", "Direct absorption that is under 1 per μm, but can still matter in a thick piece, begins at the least direct gap of 1.23 eV.", "Some polarisation reaches 1 per μm at 1.95 eV, and at 2.48 eV all of them do, a spread of 0.53 eV. By axis, it is first reached at 1.95 eV across c and 2.48 eV along c.", "Up to 8 eV, the mean ε₂, smoothed by 0.1 eV, has a peak of 30 at 3.9 eV.", "Light of 589 nm lies above the direct gap, so the index there is the real part of a complex one, which we haven't tested and which can change fast with the wavelength. The mean index rises by 0.6877 from 656 to 486 nm, for an Abbe number of 3.9, which doesn't count, since the crystal absorbs at or near those wavelengths.", "Sunlight (AM1.5G) offers 38.7 mA/cm² above the band gap of 1.23 eV, of which a film 500 nm thick on a mirror, with no reflection at its front, absorbs 15.1. With only the radiative loss of a perfect absorber with that gap, a film's efficiency would be 12.6%.", "Spin–orbit coupling, which is left out, narrows the least direct gap by 0.28 eV, and may move the onsets by as much. The absorption at 589 nm could then be much stronger.", "The remaining notes are on the crystal's structure and ground state.", "Without spin–orbit coupling, a narrow gap in r²SCAN of a compound of Sb, Te, Hg or Tl can be too wide as well as too narrow."]}, "run_times": {"this_property": ["HSE06 single point with band energies (8 atoms, 72 k-points, bands at 1 k-point): 18 s on 16 vCPUs (AMD EPYC).", "r²SCAN single point with independent-particle optics, 2 runs (8 atoms, 192 k-points): 30 s (1 k-point for the optics, 37 empty bands) and 8.6 min (61 empty bands, k·p interpolation between the k-points) on 4 vCPUs (Intel Xeon).", "Together these used 41 vCPU-minutes."]}}